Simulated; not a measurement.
{"formula": "YPt4GaAl2", "space_group": "R-3m", "property": "orbital make-up of the electronic states", "method": {"name": "r²SCAN, with Löwdin's projections of the states", "program": "our DFT code", "known_error": "In our tests on 61 crystals, our DFT code and VASP agreed within 0.05 eV on a centre and 1 point on a share nine times in ten, but another choice of orbitals often changes a share by 10 to 60% of itself, and typically moves a centre by 0.1 eV, or by 0.3 for an early metal's d and 0.7 for a metal's p."}, "notes": ["Our DFT code projects the states on free atoms' orbitals, made orthogonal by Löwdin's method, and our own script averages over energy, so counts and shares are approximate.", "A shell's centre is the mean energy of the middle 80% of its filled states, over all its element's atoms, and its marks are the means around their 10% and 90% points. Its count includes its share of the bonds, so a formally empty shell has one too.", "Energies are from the Fermi level, and states are counted down to −12 eV, or −17 for Y 4d, Ga 4s, Ga 4p and Al 3p. A shell may have gaps between its marks, so its centre is a mean and needn't be a level. Weight in a distant band can pull a mark far out, and the centre too.", "Densities of states are of both spins, and are converged to about 5%, except beside narrow peaks and in dips. Those at the Fermi level are averaged over about 0.1 eV, so beside a steep edge they take in its tail.", "The rest of the states lies in shells that aren't named, such as most elements' outer s, or in no orbital, as between the atoms. Most metals' empty p shells aren't projected on, so their neighbours' counts and shares take in part of that weight.", "The d shell of Y is wide enough to take in part of the neighbours' states, so its weight in the filled states and at the Fermi level can be too high.", "These states are calculated without spin–orbit coupling, which would split Pt 5d."], "structure": {"cell": {"a": 4.251, "c": 25.929}, "sites": [["Y", "3a", 0, 0, 0], ["Pt", "6c", 0, 0, 0.1348], ["Pt", "6c", 0, 0, 0.4031], ["Ga", "3b", 0, 0, 0.5], ["Al", "6c", 0, 0, 0.2438]], "relaxed_in": "r²SCAN", "starting_structure": "a calculated one from the Alexandria database"}, "values": {"filled_shells": {"Y 4d": {"electrons_per_atom": 1.9, "centre_eV": -2.42, "lower_mark_eV": -5.8, "upper_mark_eV": -0.5}, "Pt 5d": {"electrons_per_atom": 9.0, "centre_eV": -3.92, "lower_mark_eV": -6.1, "upper_mark_eV": -2.1}, "Ga 4s": {"electrons_per_atom": 1.1, "centre_eV": -8.3, "lower_mark_eV": -10.9, "upper_mark_eV": -2.0}, "Ga 4p": {"electrons_per_atom": 2.2, "centre_eV": -5.45, "lower_mark_eV": -8.6, "upper_mark_eV": -1.1}, "Al 3p": {"electrons_per_atom": 2.2, "centre_eV": -4.02, "lower_mark_eV": -8.0, "upper_mark_eV": -0.8}}, "states_at_the_fermi_level_per_eV_per_atom": 0.2, "mean_states_per_eV_per_atom_in_ranges_from_the_fermi_level": {"−1.5 to 0 eV": 0.39, "−0.3 to 0 eV": 0.23, "0 to 0.3 eV": 0.19, "0 to 1.5 eV": 0.34}, "shares_at_the_fermi_level_percent": {"Pt 5d": 26, "Al 3p": 22, "Y 4d": 20, "Ga 4p": 10, "Ga 4s": 2, "the rest": 20}, "states_at_the_fermi_level_per_eV_per_atom_of_its_element": {"Y 4d": 0.32, "Pt 5d": 0.11, "Ga 4s": 0.028, "Ga 4p": 0.17, "Al 3p": 0.18}}, "ground_state": {"method": "r²SCAN", "program": "our DFT code", "energy_above_hull_meV_per_atom": 86, "magnetic_order": "none"}, "notes_on_the_results": {"notes": ["Within 1.5 eV of the Fermi level the density of states, per eV and atom and averaged over about 0.1 eV, is highest (0.61) at −1.00 eV. Within 1.5 eV of the Fermi level it is lowest (0.17) at +0.35 eV."]}, "run_times": {"this_property": ["Our DFT code, r²SCAN single point with density of states (8 atoms, 10×10×10 k-mesh, 18×18×18 k-mesh for the density of states): 26 s on 16 vCPUs (AMD EPYC)."]}}